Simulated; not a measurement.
{"title": "Diffusion of Rh through TiAl₃, by Al vacancies", "series": ["Guests in TiAl₃, on the Al site", "Rh in intermetallic compounds, on a host atom's site"], "method": "Plane-wave PAW DFT in our DFT code, in a neutral periodic cell of the ideal crystal, of fixed size, at 0 K, with no zero-point energy or spin–orbit coupling. The learned potential PET-MAD-S 1.6 proposed starting structures, and gives none of the values. r²SCAN relaxed them with quicker settings: a 2×2×2 k-mesh, a smearing of 0.2 eV, coarser grids, larger cores for a host's late metals, and plane waves that fade out around 390 eV. r²SCAN's energies are single points at those structures, on a 6×6×5 mesh (interpolated from a coarser one) with that cutoff at 450 eV and a search for lower electronic and magnetic states, and are extrapolated from a smearing of 0.1 eV to none. PBEsol, RPBE and optB86b-vdW gave single points on the coarse mesh, with spin only where r²SCAN has moments and with those structures stretched to each one's own lattice, and take r²SCAN's correction for the mesh.", "search": "The potential found 24 forms and tried 85 paths between them. r²SCAN then made 21 relaxations, screened the saddles that could matter by single points, and made 10 climbing-image elastic bands, from bent starts. No saddle's vibrations were calculated. The search allows one vacancy, within 5.2 Å of the guest, and at most one host atom on a wrong site, so it leaves out clusters of vacancies. This is diffusion through the perfect lattice, while in a real film grain boundaries are often much faster.", "definitions": "The migration barrier is the highest saddle of the lowest path found on which the guest can travel without end, over the defect's lowest form. The pair has to travel as a whole, so the vacancy must also get round the guest, or leave it and come back. A binding energy is positive where the two attract. The activation energies are the highest saddle over the lone guest on its site, with and without the cost of making the vacancy, and hold at low temperature while few guests are paired. But where a vacancy costs less than the binding energy, most guests on these sites are paired in equilibrium, so the one with equilibrium vacancies counts from the pair, and equals the migration barrier. Clusters aren't allowed for. A guest that prefers another sort of site has to pay that difference too. A removed host atom goes to a reservoir at either of two limits. Each is where the host meets that pure element (hexagonal close-packed Ti; face-centred cubic Al) or, if that comes first, where the other element's vacancies cost nothing. Each method has its own limits, which are named as in r²SCAN. These are outer bounds, which ignore antisites, the host's other compounds and any that the guest would form. A relaxation volume is by how much the defect would swell the crystal at a fixed shape (which the bulk modulus also assumes), and directions are on the conventional cell's three axes.", "known_errors": "Against measurements, the main method's activation energies with equilibrium vacancies, taken at a pure element's chemical potential or midway between the two and not at these records' narrower limits, were 51% off on average (2.25 eV, and at worst 101% too high, for Mo in MoSi₂) for 10 cases in TiC, ZrC, NbC, NiAl, MoSi₂, TiSi₂, CoSi₂ and TiN, and 9 were too high. That misses our mark for the values. The other functionals erred alike. The cell's size and the search's limits explain a part. The rest, which wasn't tested, is probably that real samples are off stoichiometry, and diffuse by clusters of defects or along boundaries. So diffusion in a real film may be many decades faster. The barrier wasn't checked apart from the other terms. In tests, a final mesh 1.6 times as dense moved 9 barriers by 0.01 eV on average (0.4% of their size, and 0.03 eV at most), and 21 vacancies' formation energies by 0.03 eV on average (1.4% of their size, and 0.13 eV at most). Cells of twice the size moved 14 barriers by 0.09 eV on average (3.0% of their size, and 0.39 eV at most), and 12 vacancies' formation energies by 0.07 eV on average (2.3% of their size, and 0.29 eV at most). VASP in our DFT code's place moved 7 barriers by 0.01 eV on average (0.3% of their size, and 0.02 eV at most), and 4 vacancies' formation energies by 0.01 eV on average (0.3% of their size, and 0.02 eV at most). The search can miss a lower path or form. Of 53 routes that a test searched again, twice as hard and with other potentials, 4 ended with a saddle or a resting form over 0.1 eV lower, and 2 with one that much higher, by up to 23% of the barrier. Binding energies are less sure in proportion. The denser mesh moved 7 of them by 0.03 eV on average (9% of their size, and 0.06 eV at most), and the larger cells moved 10 by 0.04 eV (10%, and 0.14 eV at most).", "doubts": ["Some of these results are doubtful; see the notes after them."], "host": {"name": "TiAl₃", "structure": "TiAl₃ type", "space_group": "I4/mmm (139)", "r²SCAN lattice constants, Å": [3.825, 3.825, 8.56], "r²SCAN bulk modulus, GPa": 115, "supercell": "108 sites, at least 11.48 Å from their images", "formation energy, eV per atom": {"r²SCAN": -0.44, "PBEsol": -0.4, "RPBE": -0.39, "optB86b-vdW": -0.4}, "r²SCAN mean Bader charges, e": {"Ti": 0.9, "Al": -0.3}, "r²SCAN chemical potentials, in eV from the pure elements'": {"Ti-rich": {"Ti": 0.0, "Al": -0.58}, "Al-rich": {"Ti": -1.74, "Al": 0.0}}}, "values": {"migration barrier, eV": {"r²SCAN": 1.59, "PBEsol": 1.38, "RPBE": 1.38, "optB86b-vdW": 1.36}, "vacancy's formation energy, eV": {"against pure Al": {"r²SCAN": 2.55, "PBEsol": 2.56, "RPBE": 2.28, "optB86b-vdW": 2.44}, "Ti-rich": {"r²SCAN": 1.97, "PBEsol": 2.02, "RPBE": 1.76, "optB86b-vdW": 1.9}, "Al-rich": {"r²SCAN": 2.55, "PBEsol": 2.56, "RPBE": 2.28, "optB86b-vdW": 2.44}}, "activation energy with equilibrium vacancies, eV": {"Ti-rich": {"r²SCAN": 2.9, "PBEsol": 2.84, "RPBE": 2.61, "optB86b-vdW": 2.67}, "Al-rich": {"r²SCAN": 3.48, "PBEsol": 3.38, "RPBE": 3.13, "optB86b-vdW": 3.21}}, "binding energy of the lowest pair, eV": {"r²SCAN": 0.66, "PBEsol": 0.55, "RPBE": 0.53, "optB86b-vdW": 0.59}, "activation energy at a fixed concentration of vacancies, eV": {"r²SCAN": 0.93, "PBEsol": 0.83, "RPBE": 0.85, "optB86b-vdW": 0.77}, "the path's highest hop that moves the guest": {"in which": "the guest moves 2.73 Å", "its top over the lowest pair, eV": {"r²SCAN": 1.59, "PBEsol": 1.38, "RPBE": 1.38, "optB86b-vdW": 1.36}}, "directions": "That barrier is for travel within the (0 0 1) plane or any equivalent. A vacancy that goes further than 5.2 Å from the guest wasn't tried, and might open more directions at that barrier.", "migration barrier in all three dimensions (an upper bound), eV": {"r²SCAN": 2.16, "PBEsol": 1.99, "RPBE": 1.86, "optB86b-vdW": 1.9}, "agreement": "r²SCAN, PBEsol, RPBE and optB86b-vdW put the migration barrier from 1.36 to 1.59 eV, a spread of 14% of r²SCAN's value."}, "rates": {"about": "Each is log₁₀ of a rate in s⁻¹, as ν exp(−E/kT) with that functional's energy. ν is 2.2 THz, the frequency in a sine-shaped well of the limiting hop's r²SCAN height, length and mass. That leaves out the entropy and the number of equivalent hops, which can add two or more decades, and an error of 0.1 eV is 0.75 decades at 400 °C.", "one pair's passages over the highest saddle": {"100 °C": {"r²SCAN": -9.2, "PBEsol": -6.3, "RPBE": -6.3, "optB86b-vdW": -6.0}, "400 °C": {"r²SCAN": 0.4, "PBEsol": 2.0, "RPBE": 2.0, "optB86b-vdW": 2.2}, "800 °C": {"r²SCAN": 4.9, "PBEsol": 5.9, "RPBE": 5.9, "optB86b-vdW": 6.0}}}, "the lowest form, in r²SCAN": {"form": "The guest is on a site of Ti, 0.17 Å from its centre. Empty or shared site: Al (2.8 Å from the guest). An atom of Ti (2.7 Å from the guest) stands on a site of Al.", "guest's nearest atoms' distances, Å": {"Al": [2.54, 2.55, 2.77, 2.78, 2.86, 2.86, 2.88, 2.88, 2.91, 2.92], "Ti": [2.75]}, "guest's Bader charge, e": -2.42, "guest's Bader volume, Å³": 27.9, "guest's moment, μB": 0.0, "relaxation volume, Å³": -6.4, "atoms around the guest (x y z from it, Å)": "Al -1.68 1.90 0.00; Al -1.71 -1.90 0.00; Ti 2.01 1.87 0.00; Al -1.76 0.00 -2.14; Al -1.76 0.00 2.15; Al 0.16 -1.92 -2.11; Al 0.16 -1.92 2.12; Al 0.15 1.93 -2.13; Al 0.16 1.93 2.13; Al 2.07 -0.05 -2.05; Al 2.07 -0.05 2.06"}, "the highest saddle, in r²SCAN": {"on a hop in which": "the guest moves 2.73 Å", "guest's nearest atoms' distances, Å": {"Al": [2.57, 2.59, 2.89, 2.89, 2.91, 2.91], "Ti": [2.58, 2.6]}, "guest's Bader charge, e": -1.76, "guest's Bader volume, Å³": 26.6, "guest's moment, μB": 0.0, "relaxation volume, Å³": -6.6, "atoms around the guest (x y z from it, Å)": "Al -0.94 0.94 2.20; Ti -0.96 0.96 -2.19; Al 0.96 -0.96 -2.20; Ti 0.98 -0.98 2.20; Al -2.75 0.86 0.00; Al -0.86 2.75 0.00; Al 0.88 -2.77 0.00; Al 2.77 -0.88 0.00"}, "path": {"about": "Energies here are r²SCAN's with the quicker settings, over form A, which is the lowest with the final ones. These hops can be repeated without end, and each round advances the guest by 1.91 Å along [1 0 0] on average.", "forms": {"A": {"energy, eV": 0.0, "form": "The guest is on a site of Ti, 0.17 Å from its centre. Empty or shared site: Al (2.8 Å from the guest). An atom of Ti (2.7 Å from the guest) stands on a site of Al."}, "B": {"energy, eV": 0.35, "form": "The guest is on a site of Al, 0.07 Å from its centre. Empty or shared site: Ti (2.9 Å from the guest). An atom of Ti (2.8 Å from the guest) stands on a site of Al."}, "C": {"energy, eV": 0.49, "form": "The guest is on a site of Al, 0.07 Å from its centre. Empty site: Al (2.8 Å from the guest)."}, "D": {"energy, eV": 0.86, "form": "The guest is on a site of Al, 0.01 Å from its centre. Empty site: Al (2.7 Å from the guest)."}}, "hops": [{"from": "B", "to": "C", "in which": "an atom of Ti moves 2.38 Å", "top, eV": 1.4}, {"from": "C", "to": "D", "in which": "an atom of Al moves 2.71 Å", "top, eV": 1.54}, {"from": "D", "to": "D", "in which": "the guest moves 2.73 Å", "top, eV": 1.61}, {"from": "D", "to": "C", "in which": "an atom of Al moves 2.71 Å", "top, eV": 1.54}, {"from": "C", "to": "B", "in which": "an atom of Ti moves 2.38 Å", "top, eV": 1.4}]}, "notes_on_the_results": {"doubts": ["The host's atoms are arranged otherwise in the lowest pair than round the lone vacancy. The other methods take r²SCAN's choice for each, which may itself make their binding energies differ."]}, "run_times": ["r²SCAN relaxation of the perfect supercell, in our DFT code (108 atoms): 36 s on 16 vCPUs (AMD EPYC).", "r²SCAN single points at the full cutoff, on the fine mesh with a search for lower electronic states, and on the coarse mesh, in our DFT code, 8 runs (107 to 108 atoms): 538 to 1,830 s each on 16 vCPUs (AMD EPYC, Intel Xeon).", "single points in PBEsol, RPBE, optB86b-vdW, in our DFT code, 4 runs (107 to 108 atoms): 66 to 1,520 s each on 8 vCPUs (AMD EPYC, Intel Xeon).", "relaxations of a reference crystal or molecule in each functional, in our DFT code, 8 runs (1 to 4 atoms): 5 to 48 s each on 8 vCPUs (AMD EPYC).", "a search for forms and paths with the learned potential PET-MAD-S 1.6, which only proposes structures (107 atoms): 596 s on 8 vCPUs (Intel Xeon).", "a stretch of the search for the lowest path, which is many r²SCAN relaxations and elastic bands, in our DFT code, 2 runs (107 atoms): 2,429 to 3,548 s each on 16 vCPUs (AMD EPYC, Intel Xeon).", "a search for single sites' forms with the learned potential PET-MAD-S 1.6, which only proposes structures, 2 runs (107 to 108 atoms): 156 to 367 s each on 4 vCPUs (Intel Xeon).", "r²SCAN relaxations of one site, in our DFT code, 2 runs (107 to 108 atoms): 139 to 476 s each on 8 vCPUs (AMD EPYC, Intel Xeon)."]}